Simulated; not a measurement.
{"formula": "CrPt2Cu", "space_group": "P4/mmm", "property": "magnetocrystalline anisotropy and orbital moments", "method": {"name": "r²SCAN with spin–orbit coupling, in the projected form, by second variation, summed by tetrahedra", "program": "dft", "known_error": "On 20 ferromagnetic metals in our tests, given their measured structures and orders, it had the measured easy direction for 16 and the anisotropy constant within a factor of two for 10, but another order can reverse its sign. r²SCAN has no unique form for spins that can tilt. On 60 random magnets with small cells, in the DFT code but with smearing, older PAW data and coarser k-meshes, the spin–orbit part in its multicollinear form, which we trust less, differed from the projected form's by a median of 21%, and had the other sign for 6. In the projected form, second variation came within 10% of self-consistent runs for 56 of the 58 of those that had both."}, "notes": ["With so heavy an element, second variation can be a third off a self-consistent result.", "The anisotropy is for 0 K, and includes the dipolar energy. We haven't tested the orbital moments against measurements.", "The remaining notes are on the crystal's structure and ground state.", "r²SCAN puts the magnetic metals Cr, Fe and Co too low in energy beside many of their compounds, so one that has been made can seem unstable, most of all where that element is among its competing phases.", "r²SCAN can give a metal moments that are too large, or that the real one lacks, and can choose the wrong order."], "values": {"anisotropy_constant_MJ_per_m3": -10.8, "anisotropy_energy_meV_per_magnetic_atom": -3.8, "easy_plane_at_right_angles_to": "c", "direction_is_clear_of_the_k_point_error": true, "field_that_turns_it_out_of_the_plane_T": 39, "spin_magnetisation_T": 0.69, "orbital_moments_μB": {"spins along c": {"Cr": 0.052, "Pt": 0.038}, "spins along a": {"Cr": 0.087, "Pt": 0.053}}}, "structure": {"cell": {"a": 3.908, "c": 3.659}, "sites": [["Cr", "1a", 0, 0, 0], ["Pt", "2e", 0, 0.5, 0.5], ["Cu", "1c", 0.5, 0.5, 0]], "relaxed_in": "r²SCAN", "starting_structure": "a calculated one from the Alexandria database"}, "ground_state": {"method": "r²SCAN", "program": "dft", "energy_above_hull_meV_per_atom": 20, "magnetic_order": "ferromagnetic"}, "notes_on_the_results": {"notes": ["Spin–orbit coupling is added to the collinear state by second variation. In r²SCAN the spin moments within atomic spheres are Cr 3.18, Pt −0.04 μB.", "The spins lie in the plane at right angles to c. Along c they cost 3.75 meV per magnetic atom more, so K = −10.75 MJ/m³, to within about 0.29 from the k-points and how they are summed.", "In meV per magnetic atom, the energy along a less that along c is made of −3.59 from spin–orbit coupling in second variation with smearing, −0.17 from removing the smearing and +0.00 from the dipolar fields between the atoms (without a sample's shape). Half the change in each element's spin–orbit energy is Cr +0.29, Pt −3.21, Cu +0.04. That splits what two elements cause together equally between them, and would add up to the first part if second order were exact.", "Orbital moments are means over a site's atoms, projected on orthogonalised (Löwdin) atomic orbitals, in second variation, and positive where parallel to the atom's spin.", "As a magnet it has no easy axis, and so no magnetic hardness.", "The dipolar part is summed over the spin density of the run without spin–orbit coupling. It leaves out each atom's field on itself, taking an atom to be all the points that lie nearest to it.", "In its projected form, r²SCAN sees the spin density only along the direction that is being tested, so a tilt of the spins away from that direction has no exchange field.", "The finest k-mesh has 5,488 points. The directions' energies are summed on it by tetrahedra, which have no smearing but converge more slowly with the k-mesh. The density, the spin and orbital moments and the elements' shares have a Gaussian smearing of 0.1 eV. The PAW data and the cutoff, of 627 eV, are the defaults of the DFT code."]}, "run_times": {"this_property": ["r²SCAN single point (4 atoms, 686 k-points, spin-polarised): 14 s on 4 vCPUs (Intel Xeon).", "NumPy and SciPy, dipolar sum over the spin density: 2 s on 4 vCPUs (Intel Xeon).", "r²SCAN single point with force-theorem magnetic anisotropy, continued from the converged state (4 atoms, 686 k-points, 5,488-point k-mesh for the non-self-consistent bands, spin-polarised): 1.8 min on 4 vCPUs (Intel Xeon).", "Together these used 8.2 vCPU-minutes."]}}